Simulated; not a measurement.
{"formula": "Cu2TiF8", "space_group": "C2/m", "property": "phonon spectrum", "method": {"name": "harmonic phonons by finite displacements in r²SCAN+rVV10", "program": "Our DFT code for the forces and phonopy 4.13 for the dynamical matrices, with our own scripts for the force constants, their interpolation and the sums", "known_error": "In our tests of r²SCAN, 11 of 136 crystals with a measured structure had an imaginary mode, and in 7 crystals whose lowest mode was at 20i to 73i cm⁻¹, VASP's lay within 9 cm⁻¹ of it. Those tests had phonopy's usual interpolation, and not this one, which hasn't been tested against measurement. It's least sure for the softest sound waves, which it can make too stiff or too soft, above all in layers, chains or molecules."}, "notes": ["The force constants are from frozen waves at 6 distinct wavevectors, on a superlattice that is at least 9 Å across.", "The LO–TO splitting is from Born charges and ε∞ found by perturbation theory in our DFT code with PBEsol+U, on the crystal as relaxed in PBEsol+U, with a U of 7 eV on Cu, so the longitudinal modes and the highest frequency are less sure than the rest.", "The optical frequencies at Γ are without the shift of the longitudinal modes.", "The zone's boundary is listed only where a wave doubles the cell.", "A negative frequency is an imaginary one.", "Wavevectors q are in the reciprocal axes of the conventional cell.", "The remaining notes are on the crystal's structure and ground state.", "Without a U, the gap in r²SCAN+rVV10 of a compound with moments on an open d shell can be several times too narrow.", "r²SCAN+rVV10 can choose the wrong magnetic order, or give one to a crystal that really has none."], "caution": "Some of these results are doubtful; see the notes after them.", "structure": {"cell": {"a": 7.922, "b": 7.085, "c": 4.765, "beta": 102.99}, "sites": [["Cu", "4i", 0.3236, 0, 0.5292], ["Ti", "2a", 0, 0, 0], ["F", "4i", 0.171, 0, 0.784], ["F", "4i", 0.4438, 0, 0.2396], ["F", "8j", 0.1289, 0.1764, 0.2533]], "relaxed_in": "r²SCAN+rVV10", "starting_structure": "a calculated one from the Alexandria database"}, "values": {"has_imaginary_modes": true, "most_imaginary_frequency_cm-1": -111, "most_imaginary_at": "q = (1, 0, 0)", "highest_frequency_cm-1": 726, "optical_frequencies_at_gamma_cm-1": [-73, -17, 73, 81, 96, 116, 159, 161, 172, 176, 203, 229, 250, 258, 262, 268, 293, 293, 320, 325, 405, 417, 479, 496, 505, 513, 544, 557, 580, 647], "highest_longitudinal_frequency_at_gamma_cm-1": 726, "frequencies_at_zone_boundary_cm-1": {"q = (1, 0, 0)": [-111, -67, 36, 76, 96, 108, 111, 157, 158, 167, 173, 179, 184, 186, 209, 246, 251, 251, 261, 296, 300, 336, 337, 395, 408, 444, 498, 521, 542, 545, 570, 643, 661], "q = (1, 0, 1/2)": [-110, 54, 79, 102, 104, 117, 119, 146, 153, 153, 157, 167, 172, 177, 196, 222, 249, 257, 258, 260, 320, 338, 377, 408, 410, 483, 510, 518, 528, 568, 569, 584, 638], "q = (1/2, 1/2, 0)": [-88, 42, 60, 75, 85, 86, 117, 126, 147, 148, 171, 174, 178, 190, 194, 235, 248, 261, 271, 298, 312, 329, 337, 410, 420, 458, 510, 522, 534, 534, 560, 642, 674], "q = (0, 0, 1/2)": [-76, -69, -11, 42, 48, 112, 115, 126, 133, 143, 153, 175, 177, 194, 222, 230, 250, 266, 266, 282, 317, 338, 356, 417, 421, 445, 502, 523, 540, 540, 544, 648, 692], "q = (1/2, 1/2, 1/2)": [-63, -60, 52, 64, 94, 98, 117, 127, 138, 151, 165, 168, 181, 192, 199, 238, 254, 260, 263, 283, 315, 342, 343, 409, 421, 458, 503, 522, 541, 542, 562, 635, 647]}, "dispersion_cm-1": {"(ζ, 0, 0)": {"ζ = 0": [-73, -17, 0, 0, 0, 73, 81, 96, 116, 161, 162, 172, 176, 215, 229, 256, 258, 262, 268, 293, 319, 320, 334, 417, 431, 479, 496, 505, 521, 544, 567, 647, 702], "ζ = 1/2*": [-101, -31, 65, 69, 91, 97, 120, 128, 135, 142, 172, 173, 178, 186, 211, 239, 247, 267, 267, 295, 310, 332, 340, 415, 419, 450, 504, 510, 538, 547, 566, 642, 685], "ζ = 1": [-111, -67, 36, 76, 96, 108, 111, 157, 158, 167, 173, 179, 184, 186, 209, 246, 251, 251, 261, 296, 300, 336, 337, 395, 408, 444, 498, 521, 542, 545, 570, 643, 661]}, "(0, ζ, 0)": {"ζ = 0": [-17, 0, 0, 0, 56, 74, 81, 96, 116, 159, 161, 172, 176, 203, 244, 250, 258, 262, 268, 293, 293, 320, 325, 405, 417, 479, 496, 513, 544, 557, 580, 604, 647], "ζ = 1/2*": [-76, -6, 25, 54, 78, 97, 116, 128, 135, 142, 164, 171, 183, 208, 217, 249, 251, 257, 262, 299, 299, 329, 331, 401, 413, 446, 505, 513, 543, 551, 593, 622, 647], "ζ = 1": [-111, -67, 36, 76, 96, 108, 111, 157, 158, 167, 173, 179, 184, 186, 209, 246, 251, 251, 261, 296, 300, 336, 337, 395, 408, 444, 498, 521, 542, 545, 570, 643, 661]}, "(0, 0, ζ)": {"ζ = 0": [-73, -17, 0, 0, 0, 73, 81, 96, 116, 161, 172, 176, 196, 203, 229, 250, 258, 262, 268, 293, 314, 320, 336, 410, 417, 479, 496, 505, 522, 544, 573, 647, 701], "ζ = 1/4*": [-76, -45, 21, 48, 67, 80, 90, 109, 113, 153, 157, 185, 188, 197, 230, 231, 262, 262, 276, 277, 313, 329, 353, 416, 417, 457, 496, 520, 528, 545, 558, 648, 696], "ζ = 3/8*": [-77, -61, 16, 41, 59, 96, 114, 123, 124, 146, 150, 177, 189, 191, 225, 230, 253, 265, 270, 280, 315, 336, 356, 416, 420, 448, 500, 522, 537, 541, 549, 648, 693], "ζ = 1/2": [-76, -69, -11, 42, 48, 112, 115, 126, 133, 143, 153, 175, 177, 194, 222, 230, 250, 266, 266, 282, 317, 338, 356, 417, 421, 445, 502, 523, 540, 540, 544, 648, 692]}}, "density_of_states": {"bin_width_cm-1": 40, "percent_of_modes": [1, 6, 10, 9, 12, 5, 11, 5, 5, 1, 6, 3, 5, 7, 3, 2, 3, 0, 0], "percent_imaginary": 5.2}, "mean_frequency_cm-1": null, "zero_point_energy_meV_per_atom": null, "vibrational_entropy_J_per_K_mol_atoms": null, "isochoric_heat_capacity_J_per_K_mol_atoms": null}, "ground_state": {"method": "r²SCAN+rVV10", "program": "our DFT code", "energy_above_hull_meV_per_atom": 85, "magnetic_order": "antiferromagnetic"}, "notes_on_the_results": {"notes": ["For the interpolation, each force constant, apart from the dipoles' part, which is summed by Ewald's method, is shared among its pair's periodic images, with weights that fall as the seventh power of their distance, and the shares are then adjusted to meet Born and Huang's conditions of rotational invariance and zero stress. That leaves the modes at the superlattice's own wavevectors as they were calculated.", "There are imaginary modes at 6 of the 6 wavevectors that were calculated. The lowest calculated mode is 111i cm⁻¹ at the zone-boundary point q = (1, 0, 0). It has 56% of its kinetic energy on Cu and 44% on F, and moves the atoms mostly along b. F moves furthest. So the crystal would distort at 0 K, unless zero-point motion prevents it. Heat can make such a structure stable, which harmonic phonons can't show.", "The sums over the modes don't count as values, since they need every mode to be real. With every imaginary mode, which is 5.2% of all, taken as a real one of the same size, the sums over the zone give a mean frequency of 285 cm⁻¹, a zero-point energy of 53.1 meV per atom, and at 298 K an entropy of 25.6 and a heat capacity of 20.7 J/(K·mol of atoms). The lowest gap in the spectrum runs from 377 to 395 cm⁻¹.", "The forces are those of its calculated antiferromagnetic order at 0 K.", "The dispersion's lines are in the reciprocal axes of the conventional cell, and run from Γ up to the wave that doubles the primitive cell. A point with * is interpolated, which is least sure for the lowest branches, and can make a real mode imaginary, or an imaginary one real. At ζ = 0 the longitudinal modes have their shift for that direction. On a superlattice under 10 Å across, a low mode with * can be off by half or more, as one was in our test of HfVGe."]}, "run_times": {"this_property": ["Our DFT code, r²SCAN+rVV10 single point, 92 runs (spin-polarised): from 12 s (22 atoms, 120 k-points) to 3.5 min (44 atoms, 60 k-points) on 16 vCPUs, summing to 2.2 h.", "Our DFT code, PBEsol+U single point, 4 runs (22 atoms, spin-polarised): from 17 s (24 k-points, light settings) to 28 s (48 k-points) on 4 vCPUs (Intel Xeon), summing to 86 s.", "Our DFT code, PBEsol+U search for the lowest filling of the orbitals, 2 runs (22 atoms, 12 k-points, spin-polarised, light settings): 12 to 57 s each on 4 vCPUs (Intel Xeon).", "Our DFT code, PBEsol+U relaxation, 3 runs (22 atoms, spin-polarised): from 6 s (30 k-points, 2 steps) to 27 s (48 k-points, 9 steps) on 16 vCPUs, summing to 59 s.", "Our DFT code, PBEsol+U single point with band energies, 3 runs (22 atoms, 147 k-points, spin-polarised): from 10 s (bands at 15 k-points) to 34 s (bands at 78 k-points) on 16 vCPUs, summing to 67 s.", "Our DFT code, PBEsol+U DFPT permittivity and Born charges with their ground state (22 atoms, 30 k-points, further k-points of its own for the field's response, spin-polarised): 2.4 min on 16 vCPUs (Intel Xeon).", "phonopy, phonon spectrum and thermal properties from given force constants (11 atoms): 4 s on 4 vCPUs (AMD EPYC).", "phonopy, phonon spectrum and thermal properties from given force constants (11 atoms): 29 s on 1 vCPU (Intel Xeon).", "phonopy, phonon density of states from given force constants (11 atoms): 10 s on 1 vCPU (Intel Xeon).", "phonopy, phonon dispersion from given force constants (11 atoms): 1 s on 1 vCPU (Intel Xeon).", "Together these used 37 vCPU-hours."]}}